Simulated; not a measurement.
{"series": "Zr through openings in monolayer 1T-HfSe₂", "what_changes": "the opening", "about": "These values are gathered from the members' own records, and the series may have further members that aren't given here. A pair of members is compared in the methods that have both. The methods disagree on it if two put it in opposite orders, each by more than any stated margin, and it's otherwise too close to tell if one is within that margin. Signs are counted likewise. A percentage is null where the mean size is within the margin. Agreement between methods doesn't show that they're right.", "quantities": [{"quantity": "the barrier for one neutral atom to pass through, from where it lands on the upper face (0 where it falls into the opening; a low one can hide a deep trap, as it leaves out the energy to get away), in eV", "methods_and_checks": ["Plane-wave PAW DFT in our DFT code, on a neutral, free-standing sheet. r²SCAN+rVV10 (in TaS₂ and NbS₂, rev-vdW-DF2) relaxed the minima and paths, which the learned potential PET-MAD-S 1.6 proposed, and the other functionals are single points at its structures. The barriers are unchecked, as we found no measured one for a metal's passage through a known opening. Against related measurements, mostly on supported sheets or bulk crystals, r²SCAN+rVV10 missed two of our marks. Taking a top under the free atom's energy plus 0.3 eV as passable, it gave 4 of 5 reported outcomes (3 of them inferred with DFT's help), but not the only one that was blocked, Au at bilayer silica. For K on graphene it gave a binding 46% (0.46 eV) stronger, and a height just over 7% lower, than those on graphite, against marks of 25% and 7%. It met our marks on 6 bond lengths in graphene's holes (1.2% off on average; 4 are EXAFS fits of N-doped carbon powders) and on adatoms' sites and magnetism (5 of 6 right, but not Co's site). The search can miss a lower path or minimum. A second one, with other random starts and twice the effort, moved 5 of 58 random cases' barriers by over 0.1 eV: one down by 0.4 eV (53%), and four up by 8 to 14%. Another learned potential led DFT to a barrier over 0.1 eV lower in 2 of 27 (by 4 to 5%), and to such a deeper minimum in 1 of 28 (by 7% of its binding). Cells about twice as large moved 10 barriers by 0.05 eV on average (1.5% of their mean, but 45% of the smallest), and their binding energies by up to 7%, though the cases that depend most on the k-mesh weren't among them. In 4 cases VASP, on the same structures, differed by up to 0.02 eV in the barrier (at most 8%) and up to 0.13 eV in the binding energy (29% of that one)."]}, {"quantity": "the atom's binding energy in the deepest minimum that was found at the opening with the sheet's atoms in their places, from the free atom (positive where it binds), in eV", "methods_and_checks": ["Plane-wave PAW DFT in our DFT code, on a neutral, free-standing sheet. r²SCAN+rVV10 (in TaS₂ and NbS₂, rev-vdW-DF2) relaxed the minima and paths, which the learned potential PET-MAD-S 1.6 proposed, and the other functionals are single points at its structures. The barriers are unchecked, as we found no measured one for a metal's passage through a known opening. Against related measurements, mostly on supported sheets or bulk crystals, r²SCAN+rVV10 missed two of our marks. Taking a top under the free atom's energy plus 0.3 eV as passable, it gave 4 of 5 reported outcomes (3 of them inferred with DFT's help), but not the only one that was blocked, Au at bilayer silica. For K on graphene it gave a binding 46% (0.46 eV) stronger, and a height just over 7% lower, than those on graphite, against marks of 25% and 7%. It met our marks on 6 bond lengths in graphene's holes (1.2% off on average; 4 are EXAFS fits of N-doped carbon powders) and on adatoms' sites and magnetism (5 of 6 right, but not Co's site). The search can miss a lower path or minimum. A second one, with other random starts and twice the effort, moved 5 of 58 random cases' barriers by over 0.1 eV: one down by 0.4 eV (53%), and four up by 8 to 14%. Another learned potential led DFT to a barrier over 0.1 eV lower in 2 of 27 (by 4 to 5%), and to such a deeper minimum in 1 of 28 (by 7% of its binding). Cells about twice as large moved 10 barriers by 0.05 eV on average (1.5% of their mean, but 45% of the smallest), and their binding energies by up to 7%, though the cases that depend most on the k-mesh weren't among them. In 4 cases VASP, on the same structures, differed by up to 0.02 eV in the barrier (at most 8%) and up to 0.13 eV in the binding energy (29% of that one)."], "members": [{"member": "no defect", "note": "The finer k-mesh moved r²SCAN+rVV10's binding energy from 5.05 to 4.48 eV, so it probably depends on the cell's size too.", "r²SCAN+rVV10": 4.48, "HSE06+rVV10": 4.76, "rev-vdW-DF2": 5.13, "RPBE": 4.39}, {"member": "one Se vacancy in the upper face", "note": "In r²SCAN+rVV10 a minimum away from the opening lies 0.25 eV deeper.", "r²SCAN+rVV10": 4.8, "HSE06+rVV10": 5.24, "rev-vdW-DF2": 5.22, "RPBE": 4.52}, {"member": "two Se vacancies, one in each face and as close as they can be", "r²SCAN+rVV10": 5.12, "HSE06+rVV10": 5.44, "rev-vdW-DF2": 5.35, "RPBE": 4.71}], "agreement": {"margin": 0.1, "all methods": {"on_each_member's_sign": {"agree": 3, "disagree": 0}, "on_each_pair's_order": {"agree": 2, "disagree": 0, "too_close_to_tell": 1}}, "HSE06+rVV10 against r²SCAN+rVV10": {"on_each_member's_sign": {"agree": 3, "disagree": 0}, "on_each_pair's_order": {"agree": 3, "disagree": 0}, "mean_difference": 0.347, "mean_absolute_difference_as_percent_of_the_mean_size": 7.2, "mean_absolute_difference_in_changes_between_members_as_percent_of_their_mean_size": 25.0}, "rev-vdW-DF2 against r²SCAN+rVV10": {"on_each_member's_sign": {"agree": 3, "disagree": 0}, "on_each_pair's_order": {"agree": 2, "disagree": 0, "too_close_to_tell": 1}, "mean_difference": 0.433, "mean_absolute_difference_as_percent_of_the_mean_size": 9.0, "mean_absolute_difference_in_changes_between_members_as_percent_of_their_mean_size": 65.6}, "RPBE against r²SCAN+rVV10": {"on_each_member's_sign": {"agree": 3, "disagree": 0}, "on_each_pair's_order": {"agree": 3, "disagree": 0}, "mean_difference": -0.26, "mean_absolute_difference_as_percent_of_the_mean_size": 5.4, "mean_absolute_difference_in_changes_between_members_as_percent_of_their_mean_size": 50.0}}}]}